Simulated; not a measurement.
{"formula": "AlO(OH)", "space_group": "Pmn2_1", "property": "relaxed structure and ground state", "method": {"name": "revPBE", "program": "dft", "in_general": "The crystal is relaxed with density functional theory in a plane-wave PAW code, using revPBE, a GGA functional, with spin. DFT starts from a learned potential's guess (PET-MAD or PET-OMat) where that lies near the starting structure, and from the starting structure too where the guess goes far. A few collinear magnetic orders are tried wherever a moment survives, and the relaxation keeps the starting symmetry unless such an order lowers it. All this is at 0 K, for perfectly ordered crystals, without zero-point energy, spin–orbit coupling, a Hubbard U or long-range dispersion forces."}, "values": {"volume_Å3_per_atom": 7.47, "density_g_per_cm3": 3.33, "formation_energy_eV_per_atom": -2.074, "band_gap_eV": 5.43, "least_direct_gap_eV": 5.47, "magnetic_order": "none"}, "structure": {"cell": {"a": 2.877, "b": 4.313, "c": 4.818}, "sites": [["Al", "2a", 0, 0.2191, 0], ["O", "2a", 0, 0, 0.3402], ["O", "2a", 0, 0.5046, 0.6412], ["H", "2a", 0, 0.3143, 0.5163]], "relaxed_in": "revPBE", "starting_structure": "a measured one from the Crystallography Open Database", "before_relaxation": {"space_group": "Pmn2_1", "cell": {"a": 2.832, "b": 4.224, "c": 4.712}, "sites": [["Al", "2a", 0, 0.2251, 0], ["O", "2a", 0, 0.0013, 0.344], ["O", "2a", 0, 0.5008, 0.647], ["H", "2a", 0, 0.3002, 0.5166]]}}, "measured": ["Measured at an unlisted temperature: a = 2.832 Å, b = 4.224 Å and c = 4.712 Å (Komatsu et al., Physics and Chemistry of Minerals 38, 727, 2011; COD 1544547). That crystal was made under high pressure. The relaxed volume is 6.1% larger. In the measured cell, the relaxed fractional coordinates put every atom within 0.06 Å of its measured place."], "notes_on_the_results": {"notes": ["Relaxed AlO(OH): space group Pmn2_1, 8 atoms in the primitive cell, 7.47 Å³ per atom, 3.33 g/cm³", "Neighbours: Al has 6 O (3 at 1.89, 2 at 1.99 and 1 at 2.12 Å) [AlO₆ octahedron, uneven bonds, angles 84 to 99°]. O1 has 1 H at 1.60 Å on another atom and 3 Al at 1.89 Å. O2 has 1 H at 1.02 Å and 3 Al (2 at 1.99 and 1 at 2.12 Å). H has 1 O at 1.02 Å, and faces 1 O at 1.60 Å (O–H···O 176°). The shortest Al–Al distance is 2.88 Å.", "Formation energy: −2.074 eV per atom, from fcc Al (space group Fm-3m), O₂ molecules and H₂ molecules.", "Magnetism: no moments survive from a start with parallel spins.", "Band gap (revPBE): 5.43 eV, indirect, from the zone-boundary point k = (0, 0.5, 0) to Γ. The least direct gap is 5.47 eV, at Γ. Here k is in the reciprocal axes of the conventional cell."]}, "run_times": {"this_calculation": ["revPBE single point, 2 runs (8 atoms): 5 s (144 k-points, spin-polarised) and 6 s (648 k-points) on 4 vCPUs (AMD EPYC).", "revPBE relaxation (8 atoms, 144 k-points, 8 steps): 11 s on 4 vCPUs (AMD EPYC).", "revPBE single point with band energies, 2 runs (8 atoms, 144 k-points): 4 s (bands at 16 k-points) and 6 s (bands at 176 k-points) on 4 vCPUs (AMD EPYC).", "Together these used 2.1 vCPU-minutes."]}}